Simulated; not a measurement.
{"formula": "Ag3Au3Zn10", "space_group": "P-62m", "property": "Bader charges", "method": {"name": "r²SCAN, with Bader's analysis of the density", "program": "our DFT code", "known_error": "In our tests on over 100 crystals, our DFT code's and VASP's mean charges of an element differed by 0.01 e in the median, and by about 0.3 e at most, in perchlorates, where our DFT code's match a calculation with all the electrons."}, "notes": ["Sites are numbered by element in the order of the structure's list, and are given only where an element's atoms differ by 0.05 e or more.", "A Bader charge is not an oxidation state: in a salt it's usually smaller, and in an alloy it also counts how the atoms share the space.", "Our own script averages the atoms' charges, and gives any maximum of the density on a bond between two like atoms of a non-metal or metalloid to those atoms.", "Electrons between the atoms, as in an electride, count as an atom's unless the density has a maximum there.", "The values leave out spin–orbit coupling."], "values": {"mean_charges_e": {"Ag": -0.32, "Au": -0.92, "Zn": 0.37}, "charges_of_unlike_sites_e": {"Zn1": 0.32, "Zn2": 0.46, "Zn3": 0.35}, "mean_basin_volumes_Å3": {"Ag": 18.2, "Au": 21.8, "Zn": 13.6}}, "structure": {"cell": {"a": 7.632, "c": 5.079}, "sites": [["Ag", "3f", 0.4003, 0, 0], ["Au", "3g", 0.617, 0, 0.5], ["Zn", "3f", 0.7935, 0, 0], ["Zn", "3g", 0.2461, 0, 0.5], ["Zn", "4h", "1/3", "2/3", 0.2512]], "relaxed_in": "r²SCAN", "starting_structure": "a calculated one from the Alexandria database"}, "ground_state": {"method": "r²SCAN", "program": "our DFT code", "energy_above_hull_meV_per_atom": 82, "magnetic_order": "none"}, "run_times": {"this_property": ["Our DFT code, r²SCAN single point with Bader charges (16 atoms, 490 k-points): 2.8 min on 4 vCPUs (Intel Xeon)."]}}